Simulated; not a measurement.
{"formula": "Sr2CuOsO6", "space_group": "I4/m", "property": "Mössbauer parameters", "of": {"nucleus": "189Os"}, "method": {"name": "r²SCAN", "program": "dft", "known_error": "These runs use the DFT code's usual PAW data, as the ground state did."}, "notes": ["The parameters are for atoms at rest. Velocities are for the γ ray of 36.2 keV. They are calculated without the U, on the structure and in the magnetic order that r²SCAN+U gave. The coupling is eQVzz, for the ground level's tabulated quadrupole moment Q of +860 mb (Stone, IAEA, INDC(NDS)-0833, 2021).", "The hyperfine field rests on the calculated magnetic order, leaves out its orbital and dipolar parts, which can be as large, and isn't given as a value. It has hardly been tested at this nucleus, and may be several times off.", "The isomer shift is against a source of ¹⁸⁹Ir, from the density at the nucleus by a straight line that is fitted to the measured shifts of 5 sites. So few sites, none of them in an alloy, make the known error itself unsure, and three of them are complex ions, which we calculated in salts of our own choice. We haven't compared this nucleus's calculated couplings with measured ones.", "Spin–orbit coupling is left out, which can move the gradients at and beside Os. In our tests it moved some heavy elements' by next to nothing, and Bi's in Bi₂Se₃ by over half.", "The gradients are those of the magnetic state, whose order, uneven filling of the orbitals or slight distortion can give a site a gradient or an asymmetry that the structure's symmetry forbids.", "The gradient at Os depends on how its open d shell is filled, which spin–orbit coupling, left out here, can change. In our tests on four salts of Fe with nearly degenerate d orbitals, the splittings were mostly 1.6 to 3 times too large.", "The remaining notes are on the crystal's structure and ground state.", "The magnetic orders were compared without spin–orbit coupling, which is strong on Os, and can change which is lowest.", "r²SCAN+U can choose the wrong magnetic order, or give one to a crystal that really has none."], "caution": "The crystal's structure or ground state is in some doubt; see the notes after the results.", "structure": {"cell": {"a": 5.358, "c": 8.568}, "sites": [["Sr", "4d", 0, 0.5, 0.25], ["Cu", "2a", 0, 0, 0], ["Os", "2b", 0, 0, 0.5], ["O", "4e", 0, 0, 0.2738], ["O", "8h", 0.1993, 0.3095, 0]], "relaxed_in": "r²SCAN+U (U = 3 eV on Cu)", "starting_structure": "a calculated one from the Materials Project"}, "values": {"sites": {"Os": {"isomer_shift_mm_per_s": -0.96, "quadrupole_coupling_mm_per_s": -7.73, "Vzz_1e21_V_per_m2": -10.9, "asymmetry": 0, "Vzz_axis": "along c (towards a neighbouring O)", "contact_hyperfine_field_T": null}}}, "ground_state": {"method": "r²SCAN+U", "program": "dft", "energy_above_hull_meV_per_atom": 12, "magnetic_order": "ferrimagnetic"}, "notes_on_the_results": {"notes": ["At Os the calculation gives a contact hyperfine field of −86.9 T, counted as positive along the crystal's net spin moment.", "By Löwdin's projections in the DFT code, Os's d orbitals hold 5.62 electrons, and dxy + dx²−y² − (dxz + dyz)/2 − dz² is −0.14, with z along the axis of Vzz. These counts move charge from anions to cations, so they compare only between sites with like neighbours, and to about 0.03 electron. A positive imbalance makes Vzz more positive, but uneven p orbitals, which aren't counted, often outweigh it.", "The remaining notes are on the crystal's structure and ground state.", "The electrons with a U may settle in several states, and this is the lowest that a search found in this cell.", "The crystal comes out as a metal with its U, which suits insulators: a U favours moments, and an order of charges or orbitals that would open a gap can be missed."]}, "run_times": {"this_property": ["r²SCAN single point with electric field gradients (10 atoms, 15×15×15 k-mesh, spin-polarised): 62 s on 16 vCPUs (Intel Xeon).", "r²SCAN single point with electric field gradients on a coarser k-mesh as a check (10 atoms, 12×12×12 k-mesh, spin-polarised): 3.1 min on 4 vCPUs (Intel Xeon).", "r²SCAN single point (10 atoms, 75 k-points, spin-polarised): 12 s on 4 vCPUs (AMD EPYC).", "r²SCAN single point, 2 runs (10 atoms, 9×9×9 k-mesh, spin-polarised): 21 to 22 s each on 16 vCPUs (AMD EPYC).", "Together these used 41 vCPU-minutes."]}}